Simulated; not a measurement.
{"step": "WCl5* → WCl4* + Cl*", "covered_by": "I*, 7 in the cell, or 5.6 a nm²", "face": "tetragonal WSi₂(112)", "about": "Part of a network of reactions for the thermal atomic layer deposition of WSi2 on itself. The slab was cut from the crystal at rev-vdW-DF2's lattice (a = 3.226, c = 7.858 Å), and is 8.4 Å thick, with its lowest 57% of atoms held and Si outermost. In rev-vdW-DF2 it had the lowest surface energy of 19 endings of 9 low-index faces that aren't polar, each in its smallest cell, at chemical potentials midway between those of the film's equilibria with its two neighbouring solids. In rev-vdW-DF2's tests of this slab with Cl, CO and an adatom, a finer k-mesh than the energies' moved an energy of adsorption by up to 0.005 eV (0.3%), a wider cell (where the site was the same) by 0.04 eV (2.4%), and more held layers by 0.09 eV (5.5%), where the percentages are of those energies' mean size. Its outer atoms shift off their symmetric places, in patterns that lie within 0.02 eV a cell of one another. The film is taken to be this form of the crystal, though it may grow in another, or be amorphous.", "method": "Plane-wave PAW DFT in our DFT code. rev-vdW-DF2 made the structures and vibrations, from starts that learned potentials proposed, and r²SCAN+rVV10, optB88-vdW and RPBE are single points on those structures. optB88-vdW is close kin to rev-vdW-DF2, so their agreement shows little. RPBE has no dispersion, so it binds large fragments too weakly, to the slab and to each other. A star marks what is adsorbed. Energies are electronic, with no zero-point energy unless they say so. PET-MAD ran with D3 dispersion. The slab is W24Si60, with its lowest 48 atoms held, in a cell of 1.24 nm² by 27.5 Å, with a dipole correction. Its k-mesh is 2×2 shifted for structures and 3×3 for energies, which are extrapolated from a Gaussian smearing of 0.2 eV. Each energy had a search for lower electronic states. rev-vdW-DF2's also tested for a magnet, and the other methods have spin only where it found one. In a bond or a structure the slab's atoms are marked (s) and the layer's (l), and z is from the slab's highest atom under the layer alone. Atoms count as bonded within 1.22 times the sum of their covalent radii plus 0.1 Å, and hollows of different stacking aren't told apart. Wavenumbers are with the slab held still, so by the reduced mass the stretch of a bond to one of its atoms is too low, by up to about half where that atom is much the lighter. The layer is held still too, so the stretch of a heavy atom's bond to one of its light atoms can be several times too low. The layer's copies are spectators, and whatever the equation names is added to them. Every structure has that same count, which stay whole on the slab but are arranged anew, and its energy is taken against the layer alone, as its own search arranged it, which needn't be the lowest way. What is added can squeeze the spectators into the rest of a small cell, which can cost more than on a wide face at this coverage. Only a metal atom that is added, bare or in a complex, may bond to spectators, and not if one of its ligands is their like. Any other bond to one counts as another species, and so as another step. Whether such a layer would form, or last at a process's temperature, isn't tested here. Each reactant and product is at its lowest found, in a cell of its own with the whole layer. But WCl5* was sought by landing the free molecule, so a lower form may lie behind a barrier. A path may pass through such a form, and the values still count from the given one.", "the_layer_alone_in_rev-vdW-DF2": {"copies_by_their_bonds": {"I to 1 Si": 6, "I to 2 Si and 1 W": 1}, "it_rebuilds_the_face": "It moves atoms of the slab by up to about 1.4 Å."}, "search": "The learned potential PET-MAD began 18 scans and 40 guesses with the bonds half made, tried tops in 64 further arrangements of the spectators, and refined the lowest. DFT tried 2 of its lowest paths, and a lower one may exist. Moves between sites, of the spectators too, are taken to be faster than the step.", "known_errors": ["Against 15 barriers of small molecules on Ru, Rh, Ir and NiAl, derived from measurements (three are those of functionals that match molecular beams, one of them RPBE), the mean absolute error was 0.41 eV (46% of the mean size) in rev-vdW-DF2, 0.50 (55%) in r²SCAN+rVV10, 0.35 (39%) in optB88-vdW and 0.16 (18%) in RPBE. On average rev-vdW-DF2 put the 7 from the gas 0.56 eV (77%) too low, the 5 splittings on the surface 0.29 eV (31%) too low and the 3 recombinations 0.28 eV (22%) too high. In rev-vdW-DF2, 29 differences between them of over 0.2 eV (0.87 on average) were 58% off, and 86% had the right sign. So rev-vdW-DF2 missed our pass mark (0.2 eV and 25%, with differences under 50% off and 85% right in sign). RPBE met it. Trends between faces are barely tested. No measured case had a halogen, a precursor or a large ligand, or was on Mo or a silicide.", "In all 26 whole reactions that were checked against tabulated enthalpies (of metal halides, carbonyls and RuO₄), all four methods put the way from the gaseous precursor to the film too far uphill, by a mean 1.6 to 1.9 eV a molecule (47% to 57% of the mean size). Their spread doesn't show this error, and how it's shared among the steps is unknown.", "That check is of clean faces. Among spectators only two values were checked, water's binding among O on Ru and CO's barrier to burning among O on Rh (with 0.44 of a layer, against the measured 0.5), and the mean absolute error was 0.18 eV (20% of the mean size) in rev-vdW-DF2, 0.33 (37%) in r²SCAN+rVV10, 0.18 (21%) in optB88-vdW and 0.27 (30%) in RPBE. These are too few for a pass.", "A lower arrangement may exist. A fragment that is no step's reactant has seldom had such a start.", "Of 161 random states and tops on covered faces, a search twice as long from another seed found one lower by over 0.1 eV for 29 (18%), by 1.12 eV at most, and only a higher one for 25. It found one for 1 of the 2 that had none.", "In 14 random cases with no spin in the narrower cells, VASP's r²SCAN+rVV10 gave the saddles' heights over their two ends within 0.008 eV of this program's on average (1.0% of their mean size), and 0.04 eV at worst."], "outcome": "The top is a saddle that was converged on DFT's forces, with a negative curvature along its mode. DFT relaxations from its two sides gave the structures before and after it. Those could stop at 0.05 eV/Å, so either may be a shelf and no true minimum.", "top_above_the_reactants_eV": {"covered": {"rev-vdW-DF2": 0.24, "r²SCAN+rVV10": 0.28, "optB88-vdW": 0.26, "RPBE": -0.16, "range": "0.44 eV, 187% of their mean size (0.04 eV without RPBE)"}, "clean": {"rev-vdW-DF2": 0.1, "r²SCAN+rVV10": 0.07, "optB88-vdW": 0.08, "RPBE": -0.04}}, "top_above_the_free_molecule_eV": {"covered": {"rev-vdW-DF2": -0.3, "r²SCAN+rVV10": -0.45, "optB88-vdW": -0.42, "RPBE": 1.22, "range": "1.67 eV, 279% of their mean size (0.15 eV without RPBE)", "signs": "differ, but only by RPBE's"}, "clean": {"rev-vdW-DF2": -2.8, "r²SCAN+rVV10": -3.12, "optB88-vdW": -2.8, "RPBE": -1.35}}, "rise_of_the_top_from_the_clean_face_eV": {"rev-vdW-DF2": 2.5, "r²SCAN+rVV10": 2.67, "optB88-vdW": 2.38, "RPBE": 2.57, "range": "0.29 eV, 11% of their mean size (0.29 eV without RPBE)", "signs": "agree"}, "rates": {"about": "By transition-state theory, at kT/h over the highest in free energy of the top and the two sides, with no tunnelling, diffusion or count of equivalent paths. Where two fragments meet, a constant is per site, and is to be multiplied by both coverages. The adsorbate's atoms vibrate harmonically on a rigid slab, with imaginary modes and those under 50 cm⁻¹ raised to that, which understates the entropy of what is loosely bound. They leave out the layer's own vibrations and the entropy of its arrangements. The products apart have no energy here, so no rise to them is counted.", "°C": [200, 300, 400], "forward": {"rev-vdW-DF2_zero_point_change_to_the_top_eV": 0.0, "rev-vdW-DF2_prefactor_over_the_top_at_300_°C_per_s": "2.2e+12", "log10_rate_constant_per_s": {"rev-vdW-DF2": [9.8, 10.3, 10.6], "r²SCAN+rVV10": [9.4, 9.9, 10.3], "optB88-vdW": [9.6, 10.1, 10.5], "RPBE": [13.0, 13.1, 13.1], "range": [3.6, 3.2, 2.8], "range_without_RPBE": [0.4, 0.4, 0.3]}}, "from_the_gas": {"about": "Of an ideal gas that is trapped at every collision, and then either leaves or takes this step, on 15 sites a nm². It assumes a free way to where the path begins, which may be a ready hole in the layer, so the real chance may be orders of magnitude lower.", "collisions_per_site_and_s_at_10_Pa": [4200.0, 3900.0, 3600.0], "log10_chance_per_collision_if_the_way_in_is_free": {"rev-vdW-DF2": [-2.8, -3.2, -3.4], "r²SCAN+rVV10": [-1.3, -1.9, -2.3], "optB88-vdW": [-1.6, -2.1, -2.5], "RPBE": [-20.1, -17.3, -15.2], "range": [18.8, 15.4, 12.9], "range_without_RPBE": [1.5, 1.3, 1.1]}}}, "in_rev-vdW-DF2": {"apart": {"WCl5*": "Cl to 1 Si; W to a spectator's I"}, "along_the_path": {"before": {"eV_against_the_top_on_the_structures_mesh": -0.23, "parting_W1–Cl5_Å": 2.61, "bonded": "Cl to 1 Si; W to a spectator's I"}, "top": {"eV_against_the_top_on_the_structures_mesh": 0.0, "parting_W1–Cl5_Å": 3.55, "bonded": "Cl to 1 Si; W to a spectator's I"}, "after": {"eV_against_the_top_on_the_structures_mesh": -0.05, "parting_W1–Cl5_Å": 4.18, "bonded": "Cl to 1 Si; W to a spectator's I"}}, "at_the_top": {"bonds_to_the_slab_Å": {"Cl5–Si(s)": [2.11]}, "own_bonds_Å": {"W1–Cl2": 2.31, "W1–Cl3": 2.27, "W1–Cl4": 2.23, "W1–Cl6": 2.28}, "bader_charge_e": -0.62, "bader_charges_e": {"W1": 1.9, "Cl2": -0.47, "Cl3": -0.47, "Cl4": -0.4, "Cl5": -0.73, "Cl6": -0.46}, "work_function_eV": {"the_layer_alone": 5.13, "with_it": 5.34}, "moment_of_the_cell_μB": 1.21, "wavenumbers_cm-1": "18i 13 44 49 76 80 100 105 115 129 138 150 167 304 332 365 377 399", "to_the_nearest_spectators_Å": ["W1–I(l) 2.72", "Cl3–I(l) 3.62", "Cl3–I(l) 3.76"], "structure_Å": "W1 0.00 0.00 4.32; Cl2 0.69 -1.49 5.95; Cl3 1.75 -0.65 3.04; Cl4 0.49 1.83 5.50; Cl5 -1.00 -2.31 1.81; Cl6 -2.14 -0.72 4.64; Si(s) -0.69 -1.99 -0.25; I(l) -0.96 1.42 2.21; I(l) 5.16 -1.54 2.23; I(l) 3.36 2.35 1.45"}}, "notes": ["WCl5* is bound differently on the clean face (W to 2 Si and 1 W; Cl to 1 Si (×4)), so the two faces' values are of unlike states.", "The two faces' tops are bound in unlike ways, so their difference includes a change of path.", "Where a top lies below the reactants or the products, the barrier is only the rise to the higher of those.", "In RPBE the reactant lies above the free molecule at this structure, so barriers and rates from that state mean little there."], "doubts": ["The barrier to getting through the layer from the gas has no estimate here, and may be what limits this step.", "Some of these results are doubtful; see the notes after them."], "notes_on_the_results": {"doubts": ["WCl5*, with the layer, moves an atom of the slab by about 1.47 Å, so it doesn't simply lie on the face as that was cut.", "The top, with the layer, moves an atom of the slab by about 1.45 Å, so it doesn't simply lie on the face as that was cut."]}, "run_times": ["a search for a fragment's layers with the learned potential PET-MAD (102 atoms): 2,948 s on 16 vCPUs (AMD EPYC).", "anneals by molecular dynamics, and relaxations with a learned potential, and not DFT (91 atoms): 115 s on one shared H100.", "relaxations with a learned potential, and not DFT (91 atoms): 1 s on one shared H100.", "rev-vdW-DF2 relaxation of a slab in our DFT code, 5 runs (91 atoms): 81 to 141 s each on 16 vCPUs (AMD EPYC).", "rev-vdW-DF2 single point on a slab in our DFT code, with a search for lower electronic states, 4 runs (91 to 97 atoms): 22 to 668 s each on 16 vCPUs (AMD EPYC, Intel Xeon).", "a search for a fragment's poses with the learned potential PET-MAD (90 atoms): 1,185 s on 16 vCPUs (AMD EPYC).", "a search for a step's saddles with the learned potential PET-MAD, 2 runs (90 to 97 atoms): 1,359 to 2,667 s each on 16 vCPUs (AMD EPYC, Intel Xeon).", "a search for a fragment's poses among spectators with the learned potential PET-MAD (97 atoms): 2,221 s on 16 vCPUs (Intel Xeon).", "rev-vdW-DF2 search for a saddle and its ends in our DFT code, with the learned potential PET-MAD choosing the steps (97 atoms): 839 s on 16 vCPUs (AMD EPYC).", "r²SCAN+rVV10 single point on a slab in our DFT code, with a search for lower electronic states, 2 runs (91 to 97 atoms): 123 to 1,013 s each on 16 vCPUs (AMD EPYC, Intel Xeon).", "optB88-vdW single point on a slab in our DFT code, with a search for lower electronic states, 2 runs (91 to 97 atoms): 58 to 241 s each on 16 vCPUs (AMD EPYC, Intel Xeon).", "RPBE single point on a slab in our DFT code, with a search for lower electronic states, 2 runs (91 to 97 atoms): 47 to 300 s each on 16 vCPUs (AMD EPYC, Intel Xeon).", "rev-vdW-DF2 force constants of an adsorbate by finite differences in our DFT code (97 atoms): 1,315 s on 16 vCPUs (Intel Xeon)."]}